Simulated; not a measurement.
{"formula": "ThNI", "space_group": "P4/nmm", "property": "Bader charges", "method": {"name": "r²SCAN+rVV10, with Bader's analysis of the density", "program": "our DFT code", "known_error": "In our tests on over 100 crystals, our DFT code's and VASP's mean charges of an element differed by 0.01 e in the median, and by about 0.3 e at most, in perchlorates, where our DFT code's match a calculation with all the electrons."}, "notes": ["A Bader charge is not an oxidation state: in a salt it's usually smaller, and in an alloy it also counts how the atoms share the space.", "Our own script averages the atoms' charges, and gives any maximum of the density on a bond between two like atoms of a non-metal or metalloid to those atoms.", "The values leave out spin–orbit coupling.", "The remaining notes are on the crystal's structure and ground state.", "The gap in r²SCAN+rVV10 is typically 20 to 30% too narrow, by our tests.", "With spin–orbit coupling a gap in r²SCAN+rVV10 is usually too narrow, so it needn't be nearer the real one than the gap without."], "values": {"mean_charges_e": {"Th": 2.41, "N": -1.72, "I": -0.69}, "mean_basin_volumes_Å3": {"Th": 20.6, "N": 13.7, "I": 43.9}}, "structure": {"origin_choice": 2, "cell": {"a": 4.108, "c": 9.268}, "sites": [["Th", "2c", 0.25, 0.25, 0.1227], ["N", "2a", 0.75, 0.25, 0], ["I", "2c", 0.25, 0.25, 0.6643]], "relaxed_in": "r²SCAN+rVV10", "starting_structure": "a calculated one from the Materials Project"}, "ground_state": {"method": "r²SCAN+rVV10", "program": "our DFT code", "energy_above_hull_meV_per_atom": 0, "magnetic_order": "none"}, "run_times": {"this_property": ["Our DFT code, r²SCAN+rVV10 single point with Bader charges (6 atoms, 256 k-points): 11 s on 4 vCPUs (AMD EPYC)."]}}